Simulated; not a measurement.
{"formula": "Pt9CuSb2", "space_group": "P4/mmm", "property": "plasma frequency and Fermi velocity", "method": {"name": "r²SCAN", "program": "The DFT code and BoltzTraP2 26.3.1", "known_error": "In our tests on 28 metals, its plasma frequencies missed the measured ones by 13% in the median and were mostly too high, most of all in the magnets Fe and FeSn, at 1.7 and 2.6 times the measured."}, "notes": ["BoltzTraP2 interpolated the bands from 270 irreducible k-points. The sums over the Fermi surface are at 300 K, without spin–orbit coupling. The plasma frequency is Drude's, unscreened. All electrons are taken to have one mean free path λ, which isn't calculated. Correlations that make electrons heavier are left out."], "values": {"plasma_frequency_eV": 2.45, "rms_fermi_velocity_1e5_m_per_s": 2.71, "resistivity_times_mean_free_path_1e-16_ohm_m2": 24.4, "lowest_plasma_frequency_eV": 2.16, "highest_plasma_frequency_eV": 2.58, "resistivity_times_mean_free_path_along_best_axis_1e-16_ohm_m2": 22.3, "resistivity_times_mean_free_path_along_worst_axis_1e-16_ohm_m2": 30.3}, "structure": {"cell": {"a": 3.989, "c": 11.984}, "sites": [["Pt", "1a", 0, 0, 0], ["Pt", "2e", 0, 0.5, 0.5], ["Pt", "2g", 0, 0, 0.3349], ["Pt", "4i", 0, 0.5, 0.156], ["Cu", "1c", 0.5, 0.5, 0], ["Sb", "2h", 0.5, 0.5, 0.3151]], "relaxed_in": "r²SCAN", "starting_structure": "a calculated one from the Alexandria database"}, "ground_state": {"method": "r²SCAN", "program": "dft", "energy_above_hull_meV_per_atom": 48, "magnetic_order": "none"}, "notes_on_the_results": {"notes": ["The plasma frequency is 2.58 eV in the ab plane and 2.16 along c, with a root mean square of 2.45. On their own k-mesh, these sums have 0.50 states per eV and atom at the Fermi level.", "The resistivity times λ is 22.3 × 10⁻¹⁶ Ω m² in the ab plane and 30.3 along c, with a harmonic mean of 24.4."]}, "run_times": {"this_property": ["r²SCAN single point with band energies (12 atoms, 256 k-points, bands at 50 k-points): 26 s on 4 vCPUs (AMD EPYC).", "r²SCAN single point with band energies, 4 runs (12 atoms, 256 k-points): from 12 s (bands at 126 k-points) to 28 s (bands at 320 k-points) on 16 vCPUs, summing to 85 s.", "BoltzTraP2, band interpolation and Boltzmann transport, 3 runs (12 atoms, 9 bands): from 3 s (270 irreducible k-points) to 5 s (126 irreducible k-points) on 4 vCPUs (Intel Xeon), summing to 12 s.", "Together these used 25 vCPU-minutes."]}}